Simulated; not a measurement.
{"formula": "HgAlSe2", "space_group": "I4/mcm", "property": "band gap", "method": {"name": "HSE06, without phonons or spin–orbit coupling, but for the values that name the coupling", "program": "dft", "known_error": "In our tests HSE06 closed several narrow gaps, of up to 0.3 eV, and an optical one of 0.75 eV. A zero can also be false where the real crystal has a lower symmetry."}, "notes": ["The calculation keeps the crystal's symmetry, so it could miss a gap that needs orbitals or charges to order, or atoms to pair."], "values": {"band_gap_eV": 0.0, "band_gap_with_spin_orbit_eV": 0.0}, "structure": {"cell": {"a": 8.045, "c": 6.068}, "sites": [["Hg", "4c", 0, 0, 0], ["Al", "4b", 0, 0.5, 0.25], ["Se", "8h", 0.1632, 0.6632, 0]], "relaxed_in": "r²SCAN+rVV10", "starting_structure": "a calculated one from the Alexandria database"}, "ground_state": {"method": "r²SCAN+rVV10", "program": "dft", "energy_above_hull_meV_per_atom": 89, "band_gap_eV": 0.0, "band_gap_with_spin_orbit_eV": 0.0, "magnetic_order": "none"}, "notes_on_the_results": {"notes": ["When HSE06 is made self-consistent with spin–orbit coupling, any gap is still under 0.05 eV."]}, "run_times": {"this_property": ["HSE06 single point with band energies (8 atoms, 5×5×5 k-mesh, bands at 8 k-points): 40 s on 16 vCPUs (Intel Xeon).", "HSE06+SOC single point with band energies (8 atoms, 5×5×5 k-mesh, bands at 1 k-point): 97 s on 32 vCPUs (AMD EPYC).", "Together these used 62 vCPU-minutes."]}}